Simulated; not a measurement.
{"formula": "KTlCdBr6", "space_group": "P312", "property": "band gap", "method": {"name": "HSE06, without phonons or spin–orbit coupling, but for the values that name the coupling", "program": "dft", "known_error": "In our tests on 31 oxides and halides of Zn, Cd, Ga, In, Ge, Sn or Sb, HSE06's gap was nearly always narrower than the measured one, by 0.55 eV on average."}, "notes": ["HSE06's band edges were sought on its k-mesh, at points where the ground state's bands lie at or near their edges, and where its own levels pointed to a narrower gap. So a place that symmetry doesn't fix is usually taken from those bands, and is only rough.", "The change that spin–orbit coupling makes to the gap is from HSE06 made self-consistent with it.", "Coordinates of k are in the reciprocal axes of the conventional cell."], "structure": {"cell": {"a": 7.11, "c": 6.955}, "sites": [["K", "1a", 0, 0, 0], ["Tl", "1d", "1/3", "2/3", 0.5], ["Cd", "1f", "2/3", "1/3", 0.5], ["Br", "6l", 0.0007, 0.3696, 0.2689]], "relaxed_in": "r²SCAN+rVV10", "starting_structure": "a calculated one from the Alexandria database"}, "values": {"band_gap_eV": 2.61, "gap_type": "indirect", "valence_top_at": "near k = (0.26, −0.13, 0.21)", "conduction_bottom_at": "Γ", "least_direct_gap_eV": 2.68, "least_direct_gap_at": "Γ", "band_gap_with_spin_orbit_eV": 2.46, "least_direct_gap_with_spin_orbit_eV": 2.53}, "ground_state": {"method": "r²SCAN+rVV10", "program": "dft", "energy_above_hull_meV_per_atom": 25, "band_gap_eV": 1.94, "band_gap_with_spin_orbit_eV": 1.82, "magnetic_order": "none"}, "notes_on_the_results": {"notes": ["At their nearest, the two edges' k-points lie 0.29 Å⁻¹ apart."]}, "run_times": {"this_property": ["HSE06 single point with band energies, 2 runs (9 atoms): 11 s (3×3×3 k-mesh, bands at 2 k-points) and 74 s (4×4×4 k-mesh, bands at 3 k-points) on 16 vCPUs.", "HSE06+SOC single point with band energies (9 atoms, 3×3×3 k-mesh, bands at 2 k-points): 6.1 min on 16 vCPUs (Intel Xeon).", "Together these used 2.0 vCPU-hours."]}}